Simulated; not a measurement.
{"formula": "RbNaPH", "space_group": "P3m1", "property": "relaxed structure and formation energy", "method": {"name": "r²SCAN+rVV10", "program": "dft"}, "notes": ["A learned potential took the relaxation's first steps, and DFT finished it. No distortion of lower symmetry was looked for, except any that an order of spins or orbitals brings, so the crystal may be unstable against one.", "The hull is built from a list of measured and predicted phases of these elements, in the same method. Most of those were relaxed by a learned potential and then loosely by DFT, which in a few left the potential's cell as it was.", "The formation energy leaves out zero-point energy, which matters with so much hydrogen.", "The formation energy is relative to bcc Rb, bcc Na, black P (measured enthalpies usually start from red P or else from white P, which lies higher) and H₂ molecules.", "Our list of phases has no other structure of this formula, so none was compared.", "The gap in r²SCAN+rVV10 is typically 20 to 30% too narrow, by our tests."], "structure": {"cell": {"a": 5.013, "c": 4.475}, "sites": [["Rb", "1a", 0, 0, 0], ["Na", "1b", "1/3", "2/3", 0.4917], ["P", "1c", "2/3", "1/3", 0.4973], ["H", "1c", "2/3", "1/3", 0.8197]], "relaxed_in": "r²SCAN+rVV10", "before_relaxation": {"source": "a calculated one from the Alexandria database", "space_group": "P3m1", "cell": {"a": 5.062, "c": 4.572}, "sites": [["Rb", "1a", 0, 0, 0], ["Na", "1b", "1/3", "2/3", 0.4907], ["P", "1c", "2/3", "1/3", 0.491], ["H", "1c", "2/3", "1/3", 0.8085]]}}, "values": {"formation_energy_eV_per_atom": -0.432, "energy_above_hull_meV_per_atom": 6, "cohesive_energy_eV_per_atom": 2.39, "band_gap_eV": 1.49, "gap_is_direct": false, "least_direct_gap_eV": 1.74, "density_g_per_cm3": 2.39, "volume_Å3_per_atom": 24.35, "magnetic_order": "none", "dimensions_of_bonding": 3, "is_polar": true, "nearest_neighbours_Å": {"P–H": 1.44, "Na–P": 2.89, "Rb–H": 3.0}, "neighbours": {"Rb": "3 H at 3.00 Å, 6 Na (3 at 3.64 and 3 at 3.68 Å) and 6 P (3 at 3.65 and 3 at 3.67 Å)", "Na": "3 P at 2.89 Å [NaP₃ trigonal plane]", "P": "1 H at 1.44 Å, 3 Na at 2.89 Å and 6 Rb (3 at 3.65 and 3 at 3.67 Å)", "H": "1 P at 1.44 Å and 3 Rb at 3.00 Å"}, "lowest_mixture_of_other_formulas": [{"formula": "Na2PH", "space_group": "Cmcm", "share_of_atoms": 0.5, "formation_energy_eV_per_atom": -0.435, "structure_is_by_analogy": true}, {"formula": "Rb2PH", "space_group": "Pnma", "share_of_atoms": 0.5, "formation_energy_eV_per_atom": -0.44, "structure_is_by_analogy": true}], "energy_above_that_mixture_meV_per_atom": 6}, "notes_on_the_results": {"notes": ["The relaxed crystal is itself among the listed phases, one from Alexandria.", "No moments survive from a start with parallel spins.", "The band gap is indirect, from A to Γ. The least direct gap lies at Γ."], "on_the_method": {"known_error": "On compounds with a large volume per atom in our tests, it missed measured formation enthalpies by 0.06 eV per atom and volumes by 1.7% on average. Its competing phases and elements may have used any of our builds. Put on one zero, their energies agreed within 0.13 meV per atom in nine of ten, but about one magnetic run in fifty ended in another state."}}, "run_times": {"relaxation_and_ground_state": ["The learned potential PET-MAD, first guess at the structure, which DFT may not use (4 atoms): 11 s on 4 vCPUs (Intel Xeon).", "r²SCAN+rVV10 single point, 2 runs (4 atoms): 4 s (5×5×5 k-mesh, spin-polarised) and 5 s (486 k-points) on 4 vCPUs (AMD EPYC).", "r²SCAN+rVV10 relaxation (4 atoms, 5×5×5 k-mesh, 5 steps): 7 s on 4 vCPUs (AMD EPYC).", "r²SCAN+rVV10 single point with band energies, 3 runs (4 atoms, 5×5×5 k-mesh): from 3 s (bands at 17 k-points) to 6 s (bands at 93 k-points) on 4 vCPUs (AMD EPYC), summing to 12 s.", "Together these used 2.6 vCPU-minutes."]}}